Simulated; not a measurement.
{"formula": "Y2Mo4O15", "space_group": "P2_1/c", "property": "relaxed structure and ground state", "method": {"name": "revPBE", "program": "dft", "in_general": "The crystal is relaxed with density functional theory in a plane-wave PAW code, using revPBE, a GGA functional, with spin. DFT starts from a learned potential's guess (PET-MAD or PET-OMat) where that lies near the starting structure, and from the starting structure too where the guess goes far. A few collinear magnetic orders are tried wherever a moment survives, and the relaxation keeps the starting symmetry unless such an order lowers it. All this is at 0 K, for perfectly ordered crystals, without zero-point energy, spin–orbit coupling, a Hubbard U or long-range dispersion forces."}, "structure": {"cell": {"a": 7.284, "b": 9.726, "c": 10.812, "beta": 103.9}, "sites": [["Y", "4e", 0.2982, 0.0225, 0.724], ["Mo", "4e", 0.1215, 0.0849, 0.1564], ["Mo", "4e", 0.4362, 0.7427, 0.9954], ["O", "2a", 0, 0, 0], ["O", "4e", 0.0189, 0.025, 0.2784], ["O", "4e", 0.1204, 0.2353, 0.6512], ["O", "4e", 0.2971, 0.6416, 0.3834], ["O", "4e", 0.2946, 0.653, 0.0826], ["O", "4e", 0.3589, 0.035, 0.1947], ["O", "4e", 0.3861, 0.164, 0.8945], ["O", "4e", 0.4508, 0.1263, 0.5879]], "relaxed_in": "revPBE", "starting_structure": "a measured one from the Crystallography Open Database", "before_relaxation": {"space_group": "P2_1/c", "cell": {"a": 6.819, "b": 9.591, "c": 10.53, "beta": 105.59}, "sites": [["Y", "4e", 0.2874, 0.023, 0.7232], ["Mo", "4e", 0.1211, 0.0951, 0.1561], ["Mo", "4e", 0.4183, 0.7432, 0.9887], ["O", "2a", 0, 0, 0], ["O", "4e", 0.0547, 0.028, 0.2933], ["O", "4e", 0.1112, 0.2242, 0.6464], ["O", "4e", 0.2545, 0.6345, 0.3824], ["O", "4e", 0.2776, 0.6528, 0.0796], ["O", "4e", 0.3781, 0.0569, 0.1832], ["O", "4e", 0.3824, 0.1682, 0.8995], ["O", "4e", 0.4782, 0.127, 0.6028]]}}, "values": {"volume_Å3_per_atom": 17.7, "density_g_per_cm3": 3.58, "formation_energy_eV_per_atom": -2.355, "band_gap_eV": 3.39, "least_direct_gap_eV": 3.41, "magnetic_order": "none"}, "measured": ["Measured at an unlisted temperature: a = 6.819 Å, b = 9.591 Å, c = 10.530 Å and β = 105.59° (Laufer et al., New Journal of Chemistry, 2013; COD 7054112). The relaxed volume is 12.1% larger. In the measured cell, the relaxed fractional coordinates put every atom within 0.30 Å of its measured place."], "notes_on_the_results": {"notes": ["Relaxed Y₂Mo₄O₁₅: space group P2_1/c, 42 atoms in the primitive cell, 17.70 Å³ per atom, 3.58 g/cm³", "Neighbours: Y has 7 O at 2.27 to 2.50 Å. Mo1 and Mo2 have 4 O at 1.75 to 1.90 Å [MoO₄ tetrahedron, angles 106 to 114°]. O1 has 2 Mo at 1.90 Å (180° apart). O2, O3, O4, O5, O6, O7 and O8 have 1 Mo at 1.75 to 1.78 Å and 1 Y at 2.27 to 2.50 Å. The shortest Y–Mo distance is 3.74 Å and Mo–Mo 3.80 Å.", "Formation energy: −2.355 eV per atom, from hcp Y (space group P6_3/mmc), bcc Mo (space group Im-3m) and O₂ molecules.", "Magnetism: no moments survive from a start with parallel spins.", "Band gap (revPBE): 3.39 eV, indirect, from the zone-boundary point k = (0.5, 0, 0) to Γ. The least direct gap is 3.41 eV, at Γ. Here k is in the reciprocal axes of the conventional cell."]}, "run_times": {"this_calculation": ["The learned potential PET-MAD, first guess at the structure, which DFT may not use (42 atoms): 17 s on 4 vCPUs (AMD EPYC).", "revPBE single point, 2 runs (42 atoms): 14 s (60 k-points) and 20 s (20 k-points, spin-polarised) on 16 vCPUs (AMD EPYC).", "revPBE relaxation, 2 runs (42 atoms): 16 s (16 k-points, 2 steps) and 21 s (20 k-points, 8 steps) on 16 vCPUs (Intel Xeon).", "revPBE single point with band energies, 2 runs (42 atoms, 16 k-points): 16 s (bands at 20 k-points) and 30 s (bands at 63 k-points) on 16 vCPUs (Intel Xeon).", "Together these used 32 vCPU-minutes."]}}